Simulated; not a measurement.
{"formula": "Sr2PdZn6", "space_group": "P-3m1", "property": "orbital make-up of the electronic states", "method": {"name": "r²SCAN, with Löwdin's projections of the states", "program": "our DFT code", "known_error": "In our tests on 61 crystals, our DFT code and VASP agreed within 0.05 eV on a centre and 1 point on a share nine times in ten, but another choice of orbitals often changes a share by 10 to 60% of itself, and typically moves a centre by 0.1 eV, or by 0.3 for an early metal's d and 0.7 for a metal's p."}, "notes": ["Our DFT code projects the states on free atoms' orbitals, made orthogonal by Löwdin's method, and our own script averages over energy, so counts and shares are approximate.", "A shell's centre is the mean energy of the middle 80% of its filled states, over all its element's atoms, and its marks are the means around their 10% and 90% points. Its count includes its share of the bonds, so a formally empty shell has one too.", "In our tests against measurement (in arXiv:1505.05245 and arXiv:2007.11150), r²SCAN put the d states of Zn and Cd 1.6 to 3.2 eV too high.", "Energies are from the Fermi level, and states are counted down to −12 eV, or −17 for Zn 3d. A shell may have gaps between its marks, so its centre is a mean and needn't be a level. Weight in a distant band can pull a mark far out, and the centre too.", "Densities of states are of both spins, and are converged to about 5%, except beside narrow peaks and in dips. Those at the Fermi level are averaged over about 0.1 eV, so beside a steep edge they take in its tail.", "The empty d shell of Sr is projected on for the shares, and not for the counts.", "The d shell of Sr is wide enough to take in part of the neighbours' states, so its weight at the Fermi level can be too high."], "caution": "Some of these results are doubtful; see the notes after them.", "structure": {"cell": {"a": 5.847, "c": 6.028}, "sites": [["Sr", "2d", "1/3", "2/3", 0.1471], ["Pd", "1a", 0, 0, 0], ["Zn", "6i", 0.1714, 0.8286, 0.6613]], "relaxed_in": "r²SCAN", "starting_structure": "a calculated one from the Alexandria database"}, "values": {"filled_shells": {"Pd 4d": {"electrons_per_atom": 9.6, "centre_eV": -2.98, "lower_mark_eV": -4.0, "upper_mark_eV": -2.2}, "Zn 3d": {"electrons_per_atom": 10.0, "centre_eV": -7.43, "lower_mark_eV": -7.8, "upper_mark_eV": -7.1}}, "states_at_the_fermi_level_per_eV_per_atom": 0.42, "mean_states_per_eV_per_atom_in_ranges_from_the_fermi_level": {"−1.5 to 0 eV": 0.38, "−0.3 to 0 eV": 0.45, "0 to 0.3 eV": 0.5, "0 to 1.5 eV": 0.44}, "shares_at_the_fermi_level_percent": {"Sr 4d": 35, "Pd 4d": 4, "Zn 3d": 1, "the rest": 59}, "states_at_the_fermi_level_per_eV_per_atom_of_its_element": {"Sr 4d": 0.67, "Pd 4d": 0.17, "Zn 3d": 0.007}}, "ground_state": {"method": "r²SCAN", "program": "our DFT code", "energy_above_hull_meV_per_atom": 82, "magnetic_order": "none"}, "notes_on_the_results": {"notes": ["Within 1.5 eV of the Fermi level the density of states, per eV and atom and averaged over about 0.1 eV, is highest (0.58) at +0.25 eV. Within 1.5 eV of the Fermi level it is lowest (0.33) at −0.60 eV.", "The rest of the states lies in shells that aren't named, such as most elements' outer s, or in no orbital, as between the atoms. At the Fermi level it is so large that the named shells are a poor description. Most metals' empty p shells aren't projected on, so their neighbours' counts and shares take in part of that weight."]}, "run_times": {"this_property": ["Our DFT code, r²SCAN single point with density of states, 2 runs (9 atoms, 294 k-points, 1,859-point k-mesh for the density of states): 16 to 17 s each on 16 vCPUs (AMD EPYC).", "Of these, the runs added for the analysis of the shells (methods run: r²SCAN) used 4.5 vCPU-minutes.", "Of these, the runs added for the analysis of the Fermi level (methods run: r²SCAN) used 4.3 vCPU-minutes.", "A calculation may also rest on runs that weren't added for it."]}}